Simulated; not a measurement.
{"formula": "W2P3", "space_group": "C2/m", "property": "Bader charges", "method": {"name": "r²SCAN, with Bader's analysis of the density", "program": "our DFT code", "known_error": "In our tests on over 100 crystals, our DFT code's and VASP's mean charges of an element differed by 0.01 e in the median, and by about 0.3 e at most, in perchlorates, where our DFT code's match a calculation with all the electrons."}, "notes": ["Sites are numbered by element in the order of the structure's list, and are given only where an element's atoms differ by 0.05 e or more.", "A Bader charge is not an oxidation state: in a salt it's usually smaller, and in an alloy it also counts how the atoms share the space.", "Our own script averages the atoms' charges, and gives any maximum of the density on a bond between two like atoms of a non-metal or metalloid to those atoms.", "Electrons between the atoms, as in an electride, count as an atom's unless the density has a maximum there.", "The values leave out spin–orbit coupling."], "structure": {"cell": {"a": 12.721, "b": 3.218, "c": 9.255, "beta": 124.77}, "sites": [["W", "4i", 0.146, 0, 0.3628], ["W", "4i", 0.2497, 0, 0.132], ["P", "4i", 0.0903, 0, 0.8171], ["P", "4i", 0.375, 0, 0.459], ["P", "4i", 0.4011, 0, 0.8767]], "relaxed_in": "r²SCAN", "starting_structure": "a calculated one from the Alexandria database"}, "values": {"mean_charges_e": {"W": 0.98, "P": -0.65}, "charges_of_unlike_sites_e": {"P1": -0.68, "P2": -0.67, "P3": -0.61}, "mean_basin_volumes_Å3": {"W": 13.7, "P": 16.8}}, "ground_state": {"method": "r²SCAN", "program": "our DFT code", "energy_above_hull_meV_per_atom": 24, "magnetic_order": "none"}, "run_times": {"this_property": ["Our DFT code, r²SCAN single point with Bader charges (10 atoms, 640 k-points): 19 s on 16 vCPUs (AMD EPYC)."]}}